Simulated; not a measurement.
{"formula": "SrMg2Bi2", "space_group": "P-3m1", "property": "Seebeck coefficient against doping and temperature", "of": {"carriers": "holes"}, "method": {"name": "Boltzmann equation at a constant relaxation time, on HSE06's bands with spin–orbit coupling, as our own script fitted them to its levels and r²SCAN's", "program": "The DFT code and BoltzTraP2 26.3.1", "known_error": "In our tests on 16 doped crystals with gaps under 1 eV in r²SCAN, it missed 66 measured coefficients by 20 μV/K in the median, and nine in ten by under 70."}, "notes": ["BoltzTraP2 interpolated the bands from 215 k-points that symmetry leaves distinct, and misses further points near the edges by about 1 meV.", "The undoped values hang on the gap, and the coefficient above all on the assumption that electrons and holes have the same relaxation time. At 300 and 600 K they hold only for a perfect crystal, since a real one's defects can outnumber so few carriers. At 300 K the coefficient can be tens of μV/K off, since the sums count no state over 18 kT from the Fermi level.", "Each mass is that of one parabolic band with as many holes and the same conductivity or Seebeck coefficient. Those are of the holes alone, and count the undoped crystal's own among them.", "The values without an axis are for grains of all orientations side by side.", "While one sign of carrier conducts, the coefficient depends on how the relaxation time changes with energy, and not on its length. The second set of values has scattering in proportion to the density of states, which in doped crystals missed measurements by more, nearly always falling short, and sometimes had the wrong sign.", "The highest power factor is sought among the dopings of 10¹⁷ to 10²¹ per cm³ that give the coefficient the carriers' own sign, and leave the Fermi level within 0.5 eV of the gap.", "Doping only moves the Fermi level in the static crystal's bands, which is crude at 10²¹ per cm³. Phonon drag and polarons are left out, and whether the crystal can be so doped or so heated isn't calculated.", "The remaining notes are on the crystal's structure and ground state.", "The ground state's two gaps alone don't show whether spin–orbit coupling has inverted the bands.", "Without spin–orbit coupling, the gap in r²SCAN+rVV10 of a compound of Pb, Bi or Po can be far wider than the real one, as it is in PbTe and Bi₂Te₃.", "With spin–orbit coupling a gap in r²SCAN+rVV10 is usually too narrow, unless the bands are inverted, so it needn't be nearer the real one than the gap without."], "caution": "Some of these results are doubtful; see the notes after them.", "values": {"net_doping_per_cm3": [1e+18, 1e+19, 1e+20, 1e+21], "seebeck_coefficient_microvolt_per_K": {"300 K": [384, 196, 61, null], "600 K": [462, 282, 115, null], "900 K": [73, 317, 158, null]}, "seebeck_coefficient_with_scattering_by_density_of_states_microvolt_per_K": {"300 K": [330, 150, 33, null], "600 K": [276, 227, 70, null], "900 K": [-202, 199, 102, null]}, "seebeck_coefficient_by_axis_microvolt_per_K": {"a": {"300 K": [384, 196, 61, null], "600 K": [460, 282, 115, null], "900 K": [0, 312, 158, null]}, "c": {"300 K": [383, 195, 61, null], "600 K": [467, 281, 114, null], "900 K": [262, 327, 157, null]}}, "conductivity_over_relaxation_time_1e18_per_ohm_m_s": {"300 K": [0.09, 0.89, 8.1, null], "600 K": [0.086, 0.84, 7.8, null], "900 K": [0.22, 0.82, 7.4, null]}, "conductivity_over_relaxation_time_by_axis_1e18_per_ohm_m_s": {"a": {"300 K": [0.088, 0.86, 7.9, null], "600 K": [0.084, 0.82, 7.6, null], "900 K": [0.24, 0.8, 7.3, null]}, "c": {"300 K": [0.095, 0.94, 8.5, null], "600 K": [0.09, 0.88, 8.2, null], "900 K": [0.19, 0.85, 7.8, null]}}, "undoped_seebeck_coefficient_microvolt_per_K": {"300 K": -603, "600 K": -204, "900 K": -120}, "undoped_seebeck_coefficient_with_scattering_by_density_of_states_microvolt_per_K": {"300 K": -820, "600 K": -422, "900 K": -255}, "undoped_seebeck_coefficient_by_axis_microvolt_per_K": {"a": {"300 K": -606, "600 K": -272, "900 K": -195}, "c": {"300 K": -597, "600 K": -23, "900 K": 120}}, "undoped_conductivity_over_relaxation_time_1e18_per_ohm_m_s": {"300 K": 5.4e-05, "600 K": 0.018, "900 K": 0.22}, "undoped_conductivity_over_relaxation_time_by_axis_1e18_per_ohm_m_s": {"a": {"300 K": 5.2e-05, "600 K": 0.02, "900 K": 0.25}, "c": {"300 K": 5.7e-05, "600 K": 0.015, "900 K": 0.16}}, "undoped_carriers_of_each_sign_per_cm3": {"300 K": 88000000000000.0, "600 K": 7.4e+16, "900 K": 1.2e+18}, "fermi_level_below_the_valence_band_top_eV": {"300 K": [-0.05, 0.02, 0.17, null], "600 K": [-0.15, -0.03, 0.15, null], "900 K": [-0.24, -0.1, 0.13, null]}, "conductivity_mass_in_electron_masses": {"300 K": [0.31, 0.32, 0.35, null], "600 K": [0.33, 0.33, 0.36, null], "900 K": [0.35, 0.36, 0.38, null]}, "seebeck_mass_in_electron_masses": {"300 K": [0.43, 0.43, 0.45, null], "600 K": [0.44, 0.44, 0.46, null], "900 K": [0.45, 0.46, 0.47, null]}, "highest_power_factor_over_relaxation_time_1e10_W_per_m_K2_s": {"300 K": 3.8, "600 K": 10, "900 K": 19}, "doping_at_that_power_factor_per_cm3": {"300 K": 3e+19, "600 K": 7e+19, "900 K": 1e+20}, "seebeck_coefficient_at_that_power_factor_microvolt_per_K": {"300 K": 129, "600 K": 136, "900 K": 133}, "gap_of_these_bands_eV": 0.5}, "structure": {"cell": {"a": 4.798, "c": 7.936}, "sites": [["Sr", "1a", 0, 0, 0], ["Mg", "2d", "1/3", "2/3", 0.3742], ["Bi", "2d", "1/3", "2/3", 0.7467]], "relaxed_in": "r²SCAN+rVV10", "starting_structure": "a calculated one from the Materials Project"}, "ground_state": {"method": "r²SCAN+rVV10", "program": "dft", "energy_above_hull_meV_per_atom": 0, "magnetic_order": "none"}, "notes_on_the_results": {"notes": ["The bands are r²SCAN's, corrected by a fit to HSE06's own levels at 49 k-points. Near the edges the fit misses a point that is left out of it by about 3 meV, on average.", "The bands have a gap of 0.50 eV, against a gap of 0.59 eV in r²SCAN with spin–orbit coupling.", "Within 0.3 eV of their top, the valence bands have maxima at Γ (one valley, shared by 2 bands).", "The undoped crystal's own electrons and holes change the coefficient by 10 μV/K or more up to 10¹⁸ per cm³ at 600 K and up to 10¹⁹ at 900 K, and the second set's often at heavier doping and lower temperature too. Those values hang on the gap, and on giving electrons and holes the same relaxation time.", "A null Seebeck coefficient at one doping is where the Fermi level would lie over 0.5 eV beyond the gap, which wasn't calculated."]}, "run_times": {"this_property": ["r²SCAN single point, 2 runs (5 atoms): 4 s (75 k-points) and 8 s (288 k-points) on 4 vCPUs (AMD EPYC).", "r²SCAN single point with band energies, 2 runs (5 atoms, 75 k-points): 6 s (bands at 19 k-points) and 8 s (bands at 68 k-points) on 4 vCPUs (AMD EPYC).", "r²SCAN+SOC single point with band energies, 4 runs (5 atoms, 75 k-points): from 9 s (bands at 38 k-points) to 16 s (bands at 129 k-points) on 16 vCPUs (AMD EPYC), summing to 52 s.", "r²SCAN+SOC single point with band energies, 2 runs (5 atoms, 75 k-points): 8 s (bands at 9 k-points) and 10 s (bands at 4 k-points) on 4 vCPUs (AMD EPYC).", "Gaussian-process model of a hybrid's correction to the bands, 3 runs: 1 to 2 s each on 4 vCPUs (Intel Xeon), summing to 4 s.", "HSE06+SOC single point with band energies, 2 runs (5 atoms, 48 k-points, light settings): 62 s (bands at 18 k-points) and 63 s (bands at 22 k-points) on 16 vCPUs (AMD EPYC).", "BoltzTraP2, band interpolation and Boltzmann transport (5 atoms, 5 bands, 215 irreducible k-points): 16 s on 4 vCPUs (Intel Xeon).", "BoltzTraP2, band interpolation and search for valleys (5 atoms, 5 bands, 215 irreducible k-points): 12 s on 4 vCPUs (Intel Xeon).", "Together these used 52 vCPU-minutes."]}}